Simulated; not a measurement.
{"formula": "CsI", "space_group": "Pm-3m", "property": "the optical frequencies, with the atoms that move in each", "method": {"name": "lattice dynamics at Γ, starting from the crystal as relaxed in PBE", "program": "our DFT code", "run_in": "PBE", "as_run": ["Our DFT code calculated the vibrations at Γ by perturbation theory in PBE, for the relaxed crystal."], "in_general": "The harmonic frequencies at the zone centre of the primitive cell are calculated in the ground state's own method and magnetic order, for a metal or an insulator. They leave out the longitudinal shift, anharmonicity and the rest of the zone, so they can't show that a crystal is stable. Against 15 or more crystals' measurements, r²SCAN's and HSE06's highest frequency was typically 2 or 3% off, more if soft. Our DFT code gives the force constants, or VASP the forces on displaced atoms, from which our own scripts take them. The scripts impose the crystal's symmetry and the acoustic sum rule, and find the modes."}, "notes": ["Our DFT code calculated the vibrations at Γ by perturbation theory in PBE, for the relaxed crystal."], "values": {"lowest_optical_vibration_at_Γ_in_cm⁻¹": 47, "highest_vibration_at_Γ_without_the_longitudinal_shift_in_cm⁻¹": 47}, "structure": {"cell": {"a": 4.666}, "sites": [["Cs", "1a", 0, 0, 0], ["I", "1b", 0.5, 0.5, 0.5]], "relaxed_in": "PBE", "starting_structure": "a measured one from the Crystallography Open Database"}, "notes_on_the_results": {"notes": ["Optical vibrations at Γ in cm⁻¹: 47 (×3). Its kinetic energy is 51% I and 49% Cs. In a polar crystal these are the transverse frequencies.", "Each element's frequency in cm⁻¹, if one of its atoms moved in every primitive cell, all in step, with the other atoms held, as a root mean square over sites and directions: Cs 33 and I 33. The root mean square of all the frequencies at Γ, with the three acoustic ones as zero, is 33 cm⁻¹."]}, "run_times": {"this_calculation": ["Our DFT code, PBE DFPT Γ-point phonons with their ground state (2 atoms, 5×5×5 k-mesh): 4 s on 4 vCPUs (Intel Xeon)."]}}